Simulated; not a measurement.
{"formula": "CuSO4·3H2O", "space_group": "Cc", "property": "band gap", "method": {"name": "HSE06, without phonons or spin–orbit coupling", "program": "dft", "known_error": "In our tests on nine magnetic oxides of copper, HSE06's gap was always wider than the measured one, by 1.4 eV on average."}, "notes": ["The least direct gap is taken within one spin.", "HSE06's band edges were sought on its k-mesh, at points where the ground state's bands lie at or near their edges, and where its own levels pointed to a narrower gap. So a place that symmetry doesn't fix is usually taken from those bands, and is only rough.", "Excitations within a partly filled d shell can absorb light far below this gap.", "Coordinates of k are in the reciprocal axes of the conventional cell.", "The remaining notes are on the crystal's structure and ground state.", "r²SCAN can choose the wrong magnetic order, or give one to a crystal that really has none."], "caution": "The crystal's structure or ground state is in some doubt; see the notes after the results.", "structure": {"cell": {"a": 5.506, "b": 13.119, "c": 7.347, "beta": 96.09}, "sites": [["Cu", "4a", 0, 0.1349, 0], ["H", "4a", 0.0591, 0.3329, 0.5272], ["H", "4a", 0.0843, 0.1028, 0.3506], ["H", "4a", 0.1982, 0.3104, 0.7236], ["H", "4a", 0.2377, 0.1963, 0.2873], ["H", "4a", 0.345, 0.0829, 0.79], ["H", "4a", 0.3808, 0.0295, 0.9841], ["S", "4a", 0.2411, 0.3866, 0.083], ["O", "4a", 0.0227, 0.446, 0.1176], ["O", "4a", 0.1718, 0.1295, 0.2503], ["O", "4a", 0.1785, 0.3049, 0.9487], ["O", "4a", 0.2116, 0.3062, 0.5905], ["O", "4a", 0.3119, 0.0912, 0.9184], ["O", "4a", 0.337, 0.3338, 0.2575], ["O", "4a", 0.4293, 0.4543, 0.0199]], "relaxed_in": "r²SCAN", "starting_structure": "a measured one from the Crystallography Open Database"}, "values": {"band_gap_eV": 4.31, "gap_type": "indirect", "valence_top_at": "zone-boundary point k = (0, 1, 0)", "conduction_bottom_at": "near k = (0.59, 0, −0.48)", "least_direct_gap_eV": 4.37, "least_direct_gap_at": "near k = (0.11, 1, −0.38)", "sizes_of_the_largest_moments_within_atomic_spheres_μB": {"Cu": 0.8}}, "ground_state": {"method": "r²SCAN", "program": "dft", "energy_above_hull_meV_per_atom": 0, "band_gap_eV": 1.53, "magnetic_order": "ferromagnetic", "kind_of_order_is_decided_in_this_method": false}, "notes_on_the_results": {"notes": ["Both edges belong to the minority spin.", "The remaining notes are on the crystal's structure and ground state.", "The magnetic order is undecided, since the lowest states are too close to rank with confidence.", "The gap depends on the order: in r²SCAN and on the same k-points, another state, with opposed spins and no net moment, has a gap that is 0.16 eV wider."]}, "run_times": {"this_property": ["HSE06 single point with band energies (30 atoms, 36 k-points, bands at 6 k-points, spin-polarised): 56 s on 16 vCPUs (AMD EPYC)."]}}